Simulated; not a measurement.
{"formula": "URuGa", "space_group": "P-62m", "property": "phonon spectrum", "method": {"name": "harmonic phonons by finite displacements in r²SCAN", "program": "The DFT code for the forces and phonopy 4.13 for the interpolation, with our own scripts for the force constants and sums", "known_error": "In our tests on crystals that r²SCAN makes magnetic metals, the highest optical frequency at Γ, without any longitudinal shift, was typically 4% from the measured one and at worst 19% (12 crystals), but it gave a stable ferromagnet (hcp Co) a large imaginary mode in two programs."}, "notes": ["The force constants are from frozen waves at 6 distinct wavevectors, on a superlattice that is at least 13 Å across.", "The electrons are smeared by 0.15 eV, which weakens any anomaly that comes from the Fermi surface.", "The sums over the modes are given whether or not the crystal survives to each temperature, and leave out anharmonicity, thermal expansion, the electrons' part and the spins' part.", "The k-points can move a metal's low modes far: in our tests a denser mesh raised one by half in one metal, and made a large imaginary one real in another.", "An instability that the Fermi surface causes between the calculated wavevectors could be missed, as could a weak one to a uniform strain.", "The Debye temperature is that of a Debye spectrum with the same mean frequency, and can lie far from the usual one, which rests on the sound waves.", "The dispersion's lines are in the reciprocal axes of the conventional cell, and run from Γ up to the wave that doubles the primitive cell. A point with * is interpolated, which is least sure for the lowest branches, and can make a real mode imaginary.", "The vibrations are calculated without spin–orbit coupling, which can shift them with such heavy atoms.", "The remaining notes are on the crystal's structure and ground state.", "A partly filled 5f shell has several states in r²SCAN, and a calculation can end in one that is up to 0.1 eV per atom above the lowest, with another gap and another ranking of the magnetic orders. In our tests, r²SCAN's volumes for metals with moments on uranium ran from 4% too small to 7% too large.", "DFT can miss strong correlation in the 5f bands of uranium, so the real states at the Fermi level may be quite different.", "r²SCAN can give a metal moments that are too large, or that the real one lacks, and can choose the wrong order."], "caution": "The crystal's structure or ground state is in some doubt; see the notes after the results.", "structure": {"cell": {"a": 6.858, "c": 4.047}, "sites": [["U", "3f", 0.4249, 0, 0], ["Ru", "1a", 0, 0, 0], ["Ru", "2d", "1/3", "2/3", 0.5], ["Ga", "3g", 0.7648, 0, 0.5]], "relaxed_in": "r²SCAN", "starting_structure": "a calculated one from the Materials Project"}, "values": {"has_imaginary_modes": false, "highest_frequency_cm-1": 257, "optical_frequencies_at_gamma_cm-1": [18, 82, 82, 82, 84, 84, 85, 85, 97, 98, 98, 107, 128, 143, 143, 151, 168, 168, 180, 180, 192, 192, 215, 241], "frequencies_at_zone_boundary_cm-1": {"M": [30, 34, 46, 49, 71, 73, 73, 78, 79, 89, 90, 91, 107, 117, 118, 121, 129, 142, 159, 164, 166, 180, 182, 187, 190, 218, 243], "L": [44, 64, 68, 70, 75, 78, 81, 83, 83, 91, 94, 97, 100, 102, 105, 118, 120, 154, 163, 164, 176, 184, 188, 192, 194, 197, 256], "A": [61, 61, 68, 71, 71, 76, 77, 77, 89, 90, 90, 106, 106, 110, 110, 115, 118, 145, 161, 161, 166, 190, 190, 192, 195, 195, 257]}, "dispersion_cm-1": {"(ζ, 0, 0)": {"ζ = 0": [0, 0, 0, 18, 82, 82, 82, 84, 84, 85, 85, 97, 98, 98, 107, 128, 143, 143, 151, 168, 168, 180, 180, 192, 192, 215, 241], "ζ = 1/4*": [18, 24, 31, 48, 60, 76, 78, 79, 80, 83, 92, 94, 108, 111, 115, 124, 137, 141, 154, 165, 168, 180, 181, 190, 191, 216, 242], "ζ = 1/2": [30, 34, 46, 49, 71, 73, 73, 78, 79, 89, 90, 91, 107, 117, 118, 121, 129, 142, 159, 164, 166, 180, 182, 187, 190, 218, 243]}, "(ζ, ζ, 0)": {"ζ = 0": [0, 0, 0, 18, 82, 82, 82, 84, 84, 85, 85, 97, 98, 98, 107, 128, 143, 143, 151, 168, 168, 180, 180, 192, 192, 215, 241], "ζ = 1/3*": [46, 46, 46, 46, 58, 63, 81, 81, 85, 85, 90, 100, 100, 114, 116, 119, 136, 136, 160, 165, 165, 181, 181, 188, 188, 218, 243], "ζ = 1/2": [30, 34, 46, 49, 71, 73, 73, 78, 79, 89, 90, 91, 107, 117, 118, 121, 129, 142, 159, 164, 166, 180, 182, 187, 190, 218, 243]}, "(0, 0, ζ)": {"ζ = 0": [0, 0, 0, 18, 82, 82, 82, 84, 84, 85, 85, 97, 98, 98, 107, 128, 143, 143, 151, 168, 168, 180, 180, 192, 192, 215, 241], "ζ = 1/4": [35, 35, 65, 71, 76, 76, 83, 83, 84, 90, 90, 103, 103, 105, 105, 122, 122, 138, 147, 164, 164, 186, 186, 193, 193, 207, 248], "ζ = 1/2": [61, 61, 68, 71, 71, 76, 77, 77, 89, 90, 90, 106, 106, 110, 110, 115, 118, 145, 161, 161, 166, 190, 190, 192, 195, 195, 257]}}, "density_of_states": {"bin_width_cm-1": 20, "percent_of_modes": [0, 4, 7, 15, 18, 14, 6, 5, 8, 16, 3, 0, 4]}, "mean_frequency_cm-1": 121, "mean_frequency_by_element_cm-1": {"U": 85, "Ru": 113, "Ga": 166}, "debye_temperature_of_the_mean_frequency_K": 233, "widest_gap_cm-1": 23, "branch_groups": [{"branches": 26, "range_cm-1": [0, 218], "kinetic_energy_percent": {"U": 35, "Ga": 33, "Ru": 32}}, {"branches": 1, "range_cm-1": [241, 257], "kinetic_energy_percent": {"Ru": 56, "Ga": 43}}], "zero_point_energy_meV_per_atom": 22.6, "vibrational_free_energy_meV_per_atom": {"50 K": 21, "100 K": 15, "200 K": -11, "298 K": -49, "600 K": -209, "1000 K": -480}, "vibrational_entropy_J_per_K_mol_atoms": {"50 K": 6.5, "100 K": 17.2, "200 K": 32.1, "298 K": 41.6, "600 K": 58.7, "1000 K": 71.4}, "isochoric_heat_capacity_J_per_K_mol_atoms": {"50 K": 11.2, "100 K": 19.1, "200 K": 23.2, "298 K": 24.1, "600 K": 24.7, "1000 K": 24.9}, "isochoric_specific_heat_at_298_K_J_per_g_K": 0.177, "mean_on_site_force_constant_N_per_m": {"U": 113, "Ru": 93, "Ga": 121}, "rms_displacement_along_one_axis_at_298_K_Å": {"U": 0.085, "Ru": 0.113, "Ga": 0.089}, "rms_displacement_along_one_axis_at_0_K_Å": {"U": 0.031, "Ru": 0.043, "Ga": 0.041}, "rms_displacement_by_axis_at_298_K_Å": {"U": {"c": 0.082, "perpendicular to c": 0.086}, "Ru": {"c": 0.127, "perpendicular to c": 0.105}, "Ga": {"c": 0.084, "perpendicular to c": 0.092}}}, "ground_state": {"method": "r²SCAN", "program": "dft", "energy_above_hull_meV_per_atom": 0, "magnetic_order": "ferromagnetic"}, "notes_on_the_results": {"notes": ["The zone's boundary is listed only where a wave doubles the cell. The softest mode there has 58% of its kinetic energy on Ru, 22% on Ga and 20% on U, and moves the atoms mostly perpendicular to c. Ru moves furthest.", "The forces are those of its calculated ferromagnetic order at 0 K.", "The remaining notes are on the crystal's structure and ground state.", "The ground state's moments on uranium are the spins alone, without the orbital moments that spin–orbit coupling brings. The real moments on uranium, and their order, may be quite different, and in many such metals they vanish."]}, "run_times": {"this_property": ["r²SCAN single point (9 atoms, 768 k-points, spin-polarised): 3.1 min on 4 vCPUs (AMD EPYC).", "r²SCAN single point, 28 runs (spin-polarised): from 8.5 min (9 atoms, 768 k-points) to 23 min (18 atoms, 384 k-points) on 16 vCPUs (Intel Xeon), summing to 7.9 h.", "r²SCAN single point, 11 runs (36 atoms, 192 k-points, spin-polarised): 29 to 50 min each on 32 vCPUs (Intel Xeon), summing to 6.7 h.", "phonopy, phonon spectrum and thermal properties from given force constants (9 atoms): 1 s on 4 vCPUs (AMD EPYC).", "phonopy, phonon density of states from given force constants (9 atoms): 2 s on 4 vCPUs (AMD EPYC).", "phonopy, phonon dispersion from given force constants (9 atoms): 2 s on 4 vCPUs (AMD EPYC).", "Together these used 340 vCPU-hours."]}}